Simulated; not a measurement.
{"material": "Mg₂La on InAlAs₂(001)", "family": "metallic compounds on III–V and II–VI semiconductors", "design": {"semiconductor": "InAlAs2", "face": "(001)", "contact": "Mg2La"}, "name": "Mg₂La on InAlAs₂(001)", "semiconductor": "InAlAs2", "semiconductor_face": "(001)", "contact": "Mg2La", "contact_structure": "relaxed from COD 2206344", "contact_space_group": "Fd-3m", "spin": "none, so any magnetic order is left out", "terminating_element": null, "segregated_element": null, "method": "Periodic cells of alternating semiconductor and contact, each with two interfaces and its own orientation of the contact, which takes the strain. The learned potential PET-MAD chose each cell's endings and arrangement. Our DFT code then relaxed all but the semiconductor's middle in r²SCAN (PAW, 480 eV). A barrier joins r²SCAN's Fermi level to the bulk's HSE06 band edges through the electrostatic potential in that middle, with spin–orbit coupling in the valence edge. It and the interface energy are means of the cell's two interfaces. The interface energy is against the bulk semiconductor and the strained contact, whose strain energy is the learned potential's, at the chemical potentials given, which are in the middle of any range that is left free, and against the pure element for any added atoms. That with no reservoir has each cell at the potentials that favour it least, of those that the two crystals allow with the difference between the two mixed elements held as given. A relaxation has settled once its forces are under 0.12 eV/Å and the next step promises under 0.03 eV, or once they are under 0.35 eV/Å and two steps have gained under 0.03 eV.", "check_against_measurements": {"summary": "This method failed its comparison with measurements on such contacts. Against 47 published barriers of cleanly laid contacts on III–V crystals, nearly all pure metals and two on an antimony-covered face, it was 0.30 eV off (root mean square), and 0.19 eV too low on average. The difference between two contacts on one crystal was 0.22 eV off, which is worse than the 0.17 eV of predicting none, though the difference between two semiconductors under one metal did beat that. These compounds, the ordered alloys and interface energies are unchecked. So these values are this method's, and aren't known to be a real contact's.", "properties": {}}, "notes": ["arsenic's chemical potential is against its layers as r²SCAN relaxed them, which lie much further apart than in grey arsenic", "every interface is clean and at 0 K; the search lets the outer 3 to 4 Å of each crystal mix, which for a reactive metal can take up most or all of the contact, as that may be only 11 Å thick", "the search is short and can miss the lowest arrangement, and the barriers have no image lowering or band bending", "the k-mesh is shifted to leave out the zone's centre, so states at a band's very edge aren't sampled; a negative barrier means that the Fermi level lies in the band, and its size is rough", "VASP supplied the band edges' small steps from the k-mesh to the true extrema, and the spin–orbit shift", "the two mixed elements' chemical potentials differ as the energies of formation of InAs and AlAs do, or as nearly as the contact allows", "InAlAs₂ is an ordered crystal, which stands for the alloy with equal parts"], "caution": "Some of these results are doubtful; see the notes after them.", "electron_barrier_eV": 0.14, "hole_barrier_eV": 1.22, "hse06_band_gap_eV": 1.36, "interface_energy_J_per_m2": -1.21, "interface_energy_with_no_reservoir_J_per_m2": -0.9, "values_are": "means over the cells", "cells_without_a_result": 0, "barrier_standard_error_eV": 0.11, "barrier_standard_error_is": "from the difference between a cell's two interfaces", "chemical_potentials_against_the_elements_eV": {"In": -0.37, "Al": -0.85, "As": -0.37, "Mg": -0.12, "La": -0.23}, "cells": [{"contact_face": "(110)", "contact_strains_percent": [0.2, -5.5], "area_angstrom2": 103.6, "formula": "Al24As56In25La21Mg33", "electron_barrier_eV": 0.22, "hole_barrier_eV": 1.14, "interface_energy_J_per_m2": -1.27, "rough_electron_barriers_at_the_semiconductors_upper_and_lower_faces_from_the_field_in_its_middle_eV": [0.1, 0.33], "k_mesh": [4, 2, 1], "largest_force_eV_per_angstrom": 0.188, "relaxation_settled": true, "thickest_mixed_layer_angstrom": 6.6, "contact_atoms": 54, "contact_atoms_over_3.6_angstrom_from_the_semiconductors": 15, "structure_from_the_learned_potential": {"lattice_angstrom": [[4.156, 4.156, 0.0], [-12.467, 12.467, 0.0], [4.516, -7.942, 39.656]], "species": ["La", "La", "La", "Mg", "Mg", "Mg", "Mg", "La", "As", "Mg", "Mg", "Mg", "As", "As", "As", "Mg", "Mg", "Mg", "As", "As", "La", "La", "As", "La", "Mg", "In", "In", "In", "In", "La", "La", "In", "As", "As", "As", "As", "As", "As", "In", "Al", "Al", "Al", "Al", "Al", "Al", "As", "As", "As", "As", "As", "As", "In", "In", "In", "In", "In", "In", "As", "As", "As", "As", "As", "As", "Al", "Al", "Al", "Al", "Al", "Al", "As", "As", "As", "As", "As", "As", "In", "In", "In", "In", "In", "In", "As", "As", "As", "As", "As", "As", "Al", "Al", "Al", "Al", "Al", "Al", "As", "As", "As", "As", "As", "As", "In", "In", "In", "In", "In", "In", "As", "As", "As", "As", "As", "As", "Al", "Al", "Al", "Al", "Al", "Al", "As", "La", "As", "As", "As", "As", "La", "Mg", "Mg", "La", "La", "As", "Mg", "As", "Mg", "Mg", "In", "Mg", "La", "Mg", "Mg", "La", "Mg", "La", "Mg", "La", "Mg", "Mg", "Mg", "Mg", "La", "La", "Mg", "Mg", "Mg", "Mg", "La", "La", "Mg", "Mg", "Mg", "Mg"], "cartesian_positions_angstrom": [[-3.596, 9.755, -16.172], [-9.991, 16.199, -16.716], [-1.063, 3.172, -17.148], [-0.233, 8.598, -16.828], [-6.584, 14.857, -16.954], [-2.276, 6.498, -16.864], [-8.699, 12.787, -17.021], [-7.512, 9.622, -16.77], [-5.701, 11.986, -16.031], [-11.155, 13.3, -15.109], [0.18, 6.017, -15.06], [-3.781, 6.515, -14.11], [-8.366, 14.504, -14.964], [-1.678, 8.083, -14.499], [-2.422, 4.435, -14.892], [-2.441, 10.234, -12.983], [-10.151, 10.69, -13.568], [-7.432, 12.062, -13.974], [-5.864, 7.845, -15.106], [-11.181, 12.934, -12.414], [-9.316, 15.23, -12.278], [-0.725, 2.851, -13.115], [1.221, 5.05, -12.822], [-0.165, 7.75, -11.847], [-8.442, 8.287, -13.679], [-3.678, 7.396, -11.351], [-5.544, 9.613, -12.876], [-1.802, 5.125, -10.395], [-6.425, 5.757, -10.182], [-10.715, 12.086, -9.525], [-5.953, 11.845, -10.412], [2.379, 5.811, -10.14], [-8.137, 13.617, -9.682], [0.25, 2.22, -8.369], [-8.298, 10.132, -8.983], [0.071, 6.225, -8.757], [-4.086, 6.082, -8.796], [-4.291, 10.285, -8.578], [2.712, 3.105, -8.866], [-4.062, 12.424, -7.329], [-8.129, 12.138, -7.5], [-0.054, 8.268, -7.308], [-4.163, 8.193, -7.3], [-0.008, 0.24, -6.939], [-0.07, 4.316, -7.191], [-6.185, 12.46, -5.986], [-10.216, 12.437, -5.991], [-2.096, 8.284, -5.935], [-6.206, 8.287, -5.916], [1.999, 4.205, -5.802], [-2.152, 4.159, -5.911], [-6.233, 10.389, -4.298], [-6.233, 14.545, -4.298], [-2.078, 6.233, -4.298], [-6.233, 6.233, -4.298], [2.078, 2.078, -4.298], [2.078, 6.233, -4.298], [-4.156, 10.389, -2.695], [-8.311, 10.389, -2.695], [0.0, 6.233, -2.695], [-4.156, 6.233, -2.695], [-8.311, 14.545, -2.695], [0.0, 2.078, -2.695], [-4.156, 12.467, -1.348], [-8.311, 12.467, -1.348], [0.0, 8.311, -1.348], [-4.156, 8.311, -1.348], [0.0, 0.0, -1.348], [0.0, 4.156, -1.348], [-6.233, 12.467, 0.0], [-10.389, 12.467, 0.0], [-2.078, 8.311, 0.0], [-6.233, 8.311, 0.0], [2.078, 4.156, 0.0], [-2.078, 4.156, 0.0], [-6.233, 10.389, 1.603], [-6.233, 14.545, 1.603], [-2.078, 6.233, 1.603], [-6.233, 6.233, 1.603], [2.078, 2.078, 1.603], [2.078, 6.233, 1.603], [-4.156, 10.389, 3.206], [-8.311, 10.389, 3.206], [0.0, 6.233, 3.206], [-4.156, 6.233, 3.206], [-8.311, 14.545, 3.206], [0.0, 2.078, 3.206], [-4.156, 12.467, 4.554], [-8.311, 12.467, 4.554], [0.0, 8.311, 4.554], [-4.156, 8.311, 4.554], [0.0, 0.0, 4.554], [0.0, 4.156, 4.554], [-6.234, 12.429, 5.904], [-10.406, 12.447, 5.892], [-2.08, 8.381, 5.947], [-6.212, 8.304, 5.979], [2.077, 4.121, 5.909], [-2.077, 4.175, 5.893], [2.039, 6.235, 7.422], [-6.261, 14.514, 7.448], [-10.393, 14.496, 7.485], [-2.038, 6.272, 7.455], [-6.184, 10.407, 7.576], [-2.133, 10.417, 7.649], [-8.361, 10.17, 9.01], [-0.058, 2.076, 9.015], [-8.332, 14.414, 9.156], [0.027, 6.247, 9.128], [-4.039, 6.244, 9.15], [-4.115, 10.53, 9.526], [3.952, 4.153, 10.291], [-8.593, 12.175, 10.296], [0.017, 4.122, 10.371], [-3.938, 4.166, 10.463], [-4.119, 8.287, 10.58], [-6.446, 6.868, 11.357], [-10.682, 12.29, 11.703], [-4.896, 13.212, 11.73], [2.011, 4.116, 11.84], [-1.824, 8.453, 11.977], [-1.872, 4.153, 12.05], [-7.237, 11.463, 12.287], [-8.58, 14.312, 12.784], [0.175, 2.167, 12.929], [-5.344, 9.666, 13.012], [0.253, 6.25, 13.121], [-3.872, 6.391, 13.109], [-7.134, 7.66, 13.662], [-10.743, 12.364, 14.365], [-6.254, 13.908, 14.683], [-2.716, 9.276, 14.622], [-7.846, 10.726, 14.786], [2.937, 4.374, 14.951], [-1.561, 3.932, 14.994], [-4.835, 11.854, 16.207], [-8.345, 13.424, 16.422], [-2.178, 6.774, 16.279], [-5.556, 8.127, 16.267], [-4.253, 4.714, 16.277], [0.91, 2.219, 16.577], [-10.26, 11.217, 16.96], [0.966, 5.715, 17.082], [-1.696, 4.268, 18.118], [-7.625, 10.62, 17.988], [-8.786, 15.934, 18.181], [-2.652, 9.456, 17.856], [-3.899, 6.6, 19.483], [-10.005, 12.958, 19.812], [1.103, 3.796, 19.892], [-5.152, 9.974, 19.53], [-0.987, 1.743, 19.855], [-7.257, 7.944, 19.489], [-6.5, 13.502, 19.75], [-0.386, 7.241, 19.523], [-8.791, 15.806, 21.502], [-2.619, 9.527, 21.165], [-7.698, 10.538, 21.226], [-1.644, 4.432, 21.053]]}, "structure_relaxed_in_r2scan": {"lattice_angstrom": [[4.156, 4.156, 0.0], [-12.467, 12.467, 0.0], [4.495, -7.808, 39.802]], "species": ["La", "La", "La", "Mg", "Mg", "Mg", "Mg", "La", "As", "Mg", "Mg", "Mg", "As", "As", "As", "Mg", "Mg", "Mg", "As", "As", "La", "La", "As", "La", "Mg", "In", "In", "In", "In", "La", "La", "In", "As", "As", "As", "As", "As", "As", "In", "Al", "Al", "Al", "Al", "Al", "Al", "As", "As", "As", "As", "As", "As", "In", "In", "In", "In", "In", "In", "As", "As", "As", "As", "As", "As", "Al", "Al", "Al", "Al", "Al", "Al", "As", "As", "As", "As", "As", "As", "In", "In", "In", "In", "In", "In", "As", "As", "As", "As", "As", "As", "Al", "Al", "Al", "Al", "Al", "Al", "As", "As", "As", "As", "As", "As", "In", "In", "In", "In", "In", "In", "As", "As", "As", "As", "As", "As", "Al", "Al", "Al", "Al", "Al", "Al", "As", "La", "As", "As", "As", "As", "La", "Mg", "Mg", "La", "La", "As", "Mg", "As", "Mg", "Mg", "In", "Mg", "La", "Mg", "Mg", "La", "Mg", "La", "Mg", "La", "Mg", "Mg", "Mg", "Mg", "La", "La", "Mg", "Mg", "Mg", "Mg", "La", "La", "Mg", "Mg", "Mg", "Mg"], "cartesian_positions_angstrom": [[-3.598, 9.713, -16.19], [-10.038, 16.184, -16.579], [-1.07, 3.066, -17.095], [-0.256, 8.514, -16.819], [-6.609, 14.782, -16.996], [-2.313, 6.4, -16.97], [-8.741, 12.756, -17.098], [-7.524, 9.568, -16.984], [-5.693, 11.945, -16.146], [-11.104, 13.159, -15.172], [-0.037, 6.048, -15.009], [-3.896, 6.472, -14.33], [-8.36, 14.393, -15.042], [-1.755, 8.155, -14.348], [-2.46, 4.373, -14.848], [-2.308, 10.472, -12.893], [-10.135, 10.668, -13.692], [-7.376, 11.981, -14.08], [-5.956, 7.938, -15.099], [-11.177, 12.844, -12.453], [-9.201, 15.005, -12.339], [-0.692, 2.681, -13.136], [1.541, 4.597, -13.65], [-0.009, 8.05, -11.786], [-8.452, 8.323, -13.77], [-3.499, 7.524, -11.659], [-5.473, 9.595, -12.865], [-1.832, 5.468, -10.209], [-6.417, 5.833, -10.139], [-10.764, 12.034, -9.537], [-6.003, 11.784, -10.433], [2.305, 5.926, -10.266], [-8.206, 13.574, -9.635], [0.26, 2.216, -8.509], [-8.328, 10.138, -8.902], [0.146, 6.292, -8.629], [-4.115, 6.121, -8.711], [-4.32, 10.271, -8.564], [2.676, 3.215, -9.027], [-4.081, 12.398, -7.309], [-8.172, 12.16, -7.458], [-0.024, 8.32, -7.24], [-4.166, 8.206, -7.29], [-0.056, 0.24, -7.021], [-0.028, 4.272, -7.218], [-6.209, 12.457, -5.962], [-10.278, 12.45, -5.977], [-2.102, 8.289, -5.905], [-6.215, 8.288, -5.894], [2.007, 4.2, -5.793], [-2.097, 4.159, -5.889], [-6.233, 10.389, -4.298], [-6.233, 14.545, -4.298], [-2.078, 6.233, -4.298], [-6.233, 6.233, -4.298], [2.078, 2.078, -4.298], [2.078, 6.233, -4.298], [-4.156, 10.389, -2.695], [-8.311, 10.389, -2.695], [0.0, 6.233, -2.695], [-4.156, 6.233, -2.695], [-8.311, 14.545, -2.695], [0.0, 2.078, -2.695], [-4.156, 12.467, -1.348], [-8.311, 12.467, -1.348], [0.0, 8.311, -1.348], [-4.156, 8.311, -1.348], [0.0, 0.0, -1.348], [0.0, 4.156, -1.348], [-6.233, 12.467, 0.0], [-10.389, 12.467, 0.0], [-2.078, 8.311, 0.0], [-6.233, 8.311, 0.0], [2.078, 4.156, 0.0], [-2.078, 4.156, 0.0], [-6.233, 10.389, 1.603], [-6.233, 14.545, 1.603], [-2.078, 6.233, 1.603], [-6.233, 6.233, 1.603], [2.078, 2.078, 1.603], [2.078, 6.233, 1.603], [-4.156, 10.389, 3.206], [-8.311, 10.389, 3.206], [0.0, 6.233, 3.206], [-4.156, 6.233, 3.206], [-8.311, 14.545, 3.206], [0.0, 2.078, 3.206], [-4.156, 12.467, 4.554], [-8.311, 12.467, 4.554], [0.0, 8.311, 4.554], [-4.156, 8.311, 4.554], [0.0, 0.0, 4.554], [0.0, 4.156, 4.554], [-6.238, 12.411, 5.891], [-10.403, 12.442, 5.878], [-2.074, 8.375, 5.914], [-6.209, 8.305, 5.968], [2.081, 4.112, 5.886], [-2.075, 4.174, 5.873], [2.05, 6.226, 7.411], [-6.277, 14.503, 7.442], [-10.385, 14.493, 7.489], [-2.016, 6.27, 7.447], [-6.212, 10.403, 7.599], [-2.11, 10.392, 7.639], [-8.388, 10.12, 8.991], [-0.05, 2.085, 8.994], [-8.34, 14.448, 9.144], [0.043, 6.217, 9.082], [-4.03, 6.244, 9.108], [-4.097, 10.49, 9.446], [3.951, 4.2, 10.326], [-8.58, 12.165, 10.209], [0.043, 4.107, 10.389], [-3.906, 4.154, 10.384], [-4.131, 8.287, 10.566], [-6.502, 6.75, 11.333], [-10.63, 12.254, 11.655], [-4.898, 13.373, 11.875], [2.001, 4.168, 11.853], [-1.803, 8.385, 11.845], [-1.878, 4.202, 11.991], [-7.112, 11.466, 12.141], [-8.534, 14.279, 12.711], [0.323, 2.502, 13.282], [-5.345, 9.685, 13.056], [0.225, 6.38, 13.164], [-3.933, 6.414, 13.055], [-7.169, 7.607, 13.589], [-10.662, 12.375, 14.319], [-6.234, 13.874, 14.651], [-2.734, 9.309, 14.608], [-7.813, 11.024, 14.758], [3.105, 3.95, 15.149], [-1.595, 4.1, 15.047], [-4.829, 11.962, 16.294], [-8.414, 13.48, 16.364], [-2.202, 6.858, 16.284], [-5.583, 8.187, 16.213], [-4.28, 4.772, 16.256], [0.734, 2.202, 16.614], [-10.325, 11.216, 16.918], [1.102, 5.69, 17.081], [-1.711, 4.378, 18.169], [-7.691, 10.712, 18.056], [-8.819, 15.857, 18.283], [-2.665, 9.527, 17.891], [-3.996, 6.746, 19.575], [-10.114, 13.02, 19.899], [1.063, 3.829, 19.972], [-5.196, 10.112, 19.614], [-1.019, 1.775, 19.913], [-7.294, 8.041, 19.597], [-6.477, 13.525, 19.792], [-0.419, 7.331, 19.528], [-8.847, 15.88, 21.605], [-2.666, 9.583, 21.214], [-7.76, 10.617, 21.296], [-1.728, 4.551, 21.078]]}}, {"contact_face": "(100)", "contact_strains_percent": [5.7, 5.7], "area_angstrom2": 86.3, "formula": "Al20As46In20La17Mg24", "electron_barrier_eV": 0.05, "hole_barrier_eV": 1.31, "interface_energy_J_per_m2": -1.29, "rough_electron_barriers_at_the_semiconductors_upper_and_lower_faces_from_the_field_in_its_middle_eV": [-0.22, 0.32], "k_mesh": [4, 4, 1], "largest_force_eV_per_angstrom": 0.053, "relaxation_settled": true, "thickest_mixed_layer_angstrom": 6.0, "contact_atoms": 41, "contact_atoms_over_3.6_angstrom_from_the_semiconductors": 12, "structure_from_the_learned_potential": {"lattice_angstrom": [[4.156, 8.311, 0.0], [-8.311, 4.156, 0.0], [4.022, -2.922, 38.938]], "species": ["Mg", "Mg", "Mg", "Mg", "As", "In", "As", "La", "Mg", "Mg", "Mg", "As", "La", "La", "As", "As", "La", "La", "In", "In", "In", "In", "La", "Mg", "As", "As", "As", "As", "As", "Al", "Al", "Al", "Al", "Al", "As", "As", "As", "As", "As", "In", "In", "In", "In", "In", "As", "As", "As", "As", "As", "Al", "Al", "Al", "Al", "Al", "As", "As", "As", "As", "As", "In", "In", "In", "In", "In", "As", "As", "As", "As", "As", "Al", "Al", "Al", "Al", "Al", "As", "As", "As", "As", "As", "In", "In", "In", "In", "In", "As", "As", "As", "As", "As", "La", "Al", "Al", "Al", "Al", "Al", "As", "As", "As", "As", "La", "As", "La", "Mg", "Mg", "Mg", "Mg", "La", "As", "La", "Mg", "Mg", "Mg", "Mg", "La", "La", "Mg", "Mg", "Mg", "Mg", "La", "La", "Mg", "Mg", "Mg", "Mg", "La", "La"], "cartesian_positions_angstrom": [[0.548, 5.036, -16.842], [-4.365, 10.498, -16.492], [-2.345, 4.413, -16.277], [-5.703, 3.405, -16.21], [1.391, 7.295, -15.605], [0.863, 10.087, -15.335], [-6.643, 5.363, -14.558], [-5.568, 8.108, -14.382], [-0.656, 2.952, -14.057], [-2.399, 9.9, -13.922], [-0.336, 5.834, -13.98], [-2.666, 7.261, -13.761], [3.47, 7.959, -13.495], [-3.952, 4.475, -12.966], [-2.281, 1.824, -12.25], [1.747, 6.034, -12.09], [-0.489, 8.338, -11.683], [-4.255, 8.444, -10.855], [-6.354, 5.896, -10.759], [-2.301, 11.226, -10.872], [-2.206, 5.939, -10.18], [-2.196, 3.074, -9.909], [2.377, 8.062, -9.701], [0.471, 4.404, -10.59], [-0.205, 10.288, -8.852], [0.049, 2.094, -8.678], [-4.389, 6.259, -8.638], [0.07, 6.306, -8.655], [-3.971, 10.384, -8.604], [-4.179, 4.112, -7.383], [-4.147, 8.298, -7.235], [0.134, -0.013, -7.166], [0.01, 4.201, -7.245], [-0.072, 8.332, -7.244], [-6.14, 4.157, -5.879], [-6.229, 8.327, -5.906], [2.09, 8.317, -5.975], [-2.111, 4.147, -5.964], [-2.096, 8.303, -5.88], [-2.078, 10.389, -4.298], [-6.233, 6.233, -4.298], [2.078, 6.233, -4.298], [-2.078, 2.078, -4.298], [-2.078, 6.233, -4.298], [-4.156, 2.078, -2.695], [-4.156, 6.233, -2.695], [-4.156, 10.389, -2.695], [0.0, 2.078, -2.695], [0.0, 6.233, -2.695], [-4.156, 4.156, -1.348], [-4.156, 8.311, -1.348], [0.0, 0.0, -1.348], [0.0, 4.156, -1.348], [0.0, 8.311, -1.348], [-6.233, 4.156, 0.0], [-6.233, 8.311, 0.0], [2.078, 8.311, 0.0], [-2.078, 4.156, 0.0], [-2.078, 8.311, 0.0], [-2.078, 10.389, 1.603], [-6.233, 6.233, 1.603], [2.078, 6.233, 1.603], [-2.078, 2.078, 1.603], [-2.078, 6.233, 1.603], [-4.156, 2.078, 3.206], [-4.156, 6.233, 3.206], [-4.156, 10.389, 3.206], [0.0, 2.078, 3.206], [0.0, 6.233, 3.206], [-4.156, 4.156, 4.554], [-4.156, 8.311, 4.554], [0.0, 0.0, 4.554], [0.0, 4.156, 4.554], [0.0, 8.311, 4.554], [-6.242, 4.121, 5.905], [-6.23, 8.248, 5.915], [2.064, 8.306, 5.954], [-2.073, 4.289, 5.908], [-2.064, 8.273, 5.95], [-1.948, 2.203, 7.376], [1.906, 6.151, 7.468], [-6.211, 6.164, 7.5], [-2.111, 10.363, 7.5], [-2.0, 6.28, 7.659], [-4.246, 10.255, 9.108], [-4.118, 2.153, 9.079], [0.036, 1.978, 9.093], [-4.166, 6.152, 9.166], [0.052, 6.229, 9.373], [2.187, 8.45, 10.142], [-4.571, 8.163, 10.46], [-0.021, 3.968, 10.465], [-3.88, 4.136, 10.526], [-3.334, 10.825, 11.342], [-0.545, 9.622, 11.383], [-2.643, 8.5, 11.986], [-1.923, 4.198, 12.09], [-6.494, 7.772, 12.059], [-5.602, 3.719, 12.325], [-0.001, 6.748, 12.612], [3.11, 7.233, 12.718], [-3.953, 6.224, 13.361], [-3.443, 2.437, 13.576], [-7.152, 5.583, 13.936], [2.453, 5.068, 14.137], [2.684, 8.714, 14.722], [-2.573, 10.032, 14.696], [-1.52, 7.072, 15.108], [-0.998, 4.026, 15.261], [-4.636, 4.392, 16.32], [1.05, 6.611, 16.368], [0.605, 9.72, 16.491], [-5.69, 7.473, 16.411], [-2.283, 6.99, 17.834], [0.233, 0.902, 17.461], [-1.606, 10.672, 18.398], [0.55, 4.48, 18.529], [-4.721, 9.684, 18.452], [-2.59, 3.463, 18.596], [1.128, 8.13, 19.525], [-5.541, 5.929, 19.365], [-2.554, 8.754, 20.632], [-0.499, 2.328, 20.59], [-3.703, 11.817, 20.549], [-1.28, 5.312, 20.82], [-4.204, 2.874, 21.799], [2.367, 5.07, 22.214]]}, "structure_relaxed_in_r2scan": {"lattice_angstrom": [[4.156, 8.311, 0.0], [-8.311, 4.156, 0.0], [4.047, -2.95, 39.133]], "species": ["Mg", "Mg", "Mg", "Mg", "As", "In", "As", "La", "Mg", "Mg", "Mg", "As", "La", "La", "As", "As", "La", "La", "In", "In", "In", "In", "La", "Mg", "As", "As", "As", "As", "As", "Al", "Al", "Al", "Al", "Al", "As", "As", "As", "As", "As", "In", "In", "In", "In", "In", "As", "As", "As", "As", "As", "Al", "Al", "Al", "Al", "Al", "As", "As", "As", "As", "As", "In", "In", "In", "In", "In", "As", "As", "As", "As", "As", "Al", "Al", "Al", "Al", "Al", "As", "As", "As", "As", "As", "In", "In", "In", "In", "In", "As", "As", "As", "As", "As", "La", "Al", "Al", "Al", "Al", "Al", "As", "As", "As", "As", "La", "As", "La", "Mg", "Mg", "Mg", "Mg", "La", "As", "La", "Mg", "Mg", "Mg", "Mg", "La", "La", "Mg", "Mg", "Mg", "Mg", "La", "La", "Mg", "Mg", "Mg", "Mg", "La", "La"], "cartesian_positions_angstrom": [[0.469, 5.011, -16.853], [-4.391, 10.504, -16.612], [-2.42, 4.495, -16.395], [-5.706, 3.537, -16.351], [1.405, 7.234, -15.714], [0.828, 10.156, -15.511], [-6.722, 5.425, -14.62], [-5.62, 8.178, -14.434], [-0.753, 3.011, -14.231], [-2.451, 9.998, -14.091], [-0.396, 5.932, -14.013], [-2.693, 7.368, -13.729], [3.356, 8.048, -13.589], [-4.074, 4.54, -13.072], [-2.252, 1.971, -12.277], [1.626, 6.079, -12.135], [-0.531, 8.604, -11.769], [-4.293, 8.536, -10.853], [-6.362, 5.894, -10.697], [-2.585, 11.369, -11.255], [-2.119, 6.059, -10.118], [-2.206, 3.136, -9.883], [2.388, 8.012, -9.741], [0.482, 4.426, -10.55], [-0.187, 10.246, -8.81], [0.041, 2.071, -8.637], [-4.357, 6.263, -8.614], [0.142, 6.239, -8.54], [-3.937, 10.36, -8.577], [-4.16, 4.078, -7.408], [-4.144, 8.306, -7.204], [0.155, -0.058, -7.145], [0.027, 4.16, -7.195], [0.003, 8.336, -7.209], [-6.114, 4.153, -5.867], [-6.217, 8.311, -5.86], [2.138, 8.306, -5.909], [-2.112, 4.139, -5.941], [-2.062, 8.302, -5.869], [-2.078, 10.389, -4.298], [-6.233, 6.233, -4.298], [2.078, 6.233, -4.298], [-2.078, 2.078, -4.298], [-2.078, 6.233, -4.298], [-4.156, 2.078, -2.695], [-4.156, 6.233, -2.695], [-4.156, 10.389, -2.695], [0.0, 2.078, -2.695], [0.0, 6.233, -2.695], [-4.156, 4.156, -1.348], [-4.156, 8.311, -1.348], [0.0, 0.0, -1.348], [0.0, 4.156, -1.348], [0.0, 8.311, -1.348], [-6.233, 4.156, 0.0], [-6.233, 8.311, 0.0], [2.078, 8.311, 0.0], [-2.078, 4.156, 0.0], [-2.078, 8.311, 0.0], [-2.078, 10.389, 1.603], [-6.233, 6.233, 1.603], [2.078, 6.233, 1.603], [-2.078, 2.078, 1.603], [-2.078, 6.233, 1.603], [-4.156, 2.078, 3.206], [-4.156, 6.233, 3.206], [-4.156, 10.389, 3.206], [0.0, 2.078, 3.206], [0.0, 6.233, 3.206], [-4.156, 4.156, 4.554], [-4.156, 8.311, 4.554], [0.0, 0.0, 4.554], [0.0, 4.156, 4.554], [0.0, 8.311, 4.554], [-6.239, 4.115, 5.891], [-6.229, 8.23, 5.886], [2.067, 8.296, 5.925], [-2.071, 4.29, 5.881], [-2.065, 8.288, 5.931], [-1.97, 2.2, 7.361], [1.941, 6.124, 7.45], [-6.223, 6.155, 7.507], [-2.089, 10.368, 7.517], [-1.99, 6.284, 7.643], [-4.222, 10.26, 9.094], [-4.095, 2.166, 9.053], [0.016, 1.966, 9.068], [-4.156, 6.16, 9.122], [0.061, 6.196, 9.307], [2.16, 8.411, 10.117], [-4.56, 8.169, 10.433], [-0.011, 3.953, 10.452], [-3.891, 4.148, 10.505], [-3.361, 10.827, 11.387], [-0.539, 9.602, 11.398], [-2.673, 8.52, 12.011], [-1.939, 4.211, 12.042], [-6.461, 7.784, 11.99], [-5.606, 3.731, 12.267], [-0.038, 6.756, 12.539], [3.087, 7.348, 12.72], [-3.994, 6.23, 13.439], [-3.48, 2.53, 13.637], [-7.236, 5.551, 13.95], [2.481, 5.101, 14.073], [2.601, 8.728, 14.786], [-2.537, 10.012, 14.721], [-1.482, 7.052, 15.086], [-0.997, 4.094, 15.311], [-4.655, 4.376, 16.343], [1.065, 6.6, 16.391], [0.525, 9.708, 16.551], [-5.703, 7.597, 16.413], [-2.284, 7.103, 17.81], [0.291, 0.906, 17.436], [-1.637, 10.703, 18.477], [0.55, 4.525, 18.606], [-4.719, 9.75, 18.516], [-2.59, 3.48, 18.634], [1.117, 8.15, 19.575], [-5.473, 5.998, 19.429], [-2.613, 8.688, 20.738], [-0.486, 2.39, 20.613], [-3.7, 11.837, 20.607], [-1.381, 5.312, 20.866], [-4.26, 2.779, 21.87], [2.433, 5.057, 22.274]]}}, {"contact_face": "(100)", "contact_strains_percent": [-5.5, -5.5], "area_angstrom2": 69.1, "formula": "Al16As38In16La14Mg22", "electron_barrier_eV": 0.16, "hole_barrier_eV": 1.2, "interface_energy_J_per_m2": -1.26, "k_mesh": [4, 4, 1], "largest_force_eV_per_angstrom": 0.079, "relaxation_settled": true, "thickest_mixed_layer_angstrom": 3.8, "contact_atoms": 36, "contact_atoms_over_3.6_angstrom_from_the_semiconductors": 16, "structure_from_the_learned_potential": {"lattice_angstrom": [[8.311, 0.0, 0.0], [0.0, 8.311, 0.0], [-0.106, 3.803, 38.903]], "species": ["Mg", "Mg", "Mg", "Mg", "As", "As", "As", "La", "La", "Mg", "As", "As", "La", "In", "Mg", "In", "In", "In", "As", "As", "As", "As", "Al", "Al", "Al", "Al", "As", "As", "As", "As", "In", "In", "In", "In", "As", "As", "As", "As", "Al", "Al", "Al", "Al", "As", "As", "As", "As", "In", "In", "In", "In", "As", "As", "As", "As", "Al", "Al", "Al", "Al", "As", "As", "As", "As", "In", "In", "In", "In", "As", "As", "As", "As", "Al", "Al", "Al", "La", "Al", "As", "As", "La", "As", "As", "La", "As", "Mg", "Mg", "Mg", "Mg", "La", "La", "Mg", "Mg", "Mg", "Mg", "La", "La", "Mg", "Mg", "Mg", "Mg", "La", "La", "Mg", "Mg", "Mg", "Mg", "La", "La"], "cartesian_positions_angstrom": [[3.976, 2.839, -15.277], [6.149, 5.007, -15.271], [7.862, 7.368, -15.21], [1.607, 1.113, -15.129], [1.834, 7.092, -14.057], [4.004, 4.989, -13.824], [7.33, 1.572, -13.929], [1.118, 4.189, -13.368], [4.79, 7.899, -13.322], [5.63, 3.322, -12.597], [2.933, 1.793, -12.686], [7.072, 5.881, -12.509], [0.495, 0.083, -11.732], [2.337, 5.96, -10.526], [7.732, 4.263, -10.384], [6.021, 1.771, -10.256], [2.261, 2.962, -10.279], [6.119, 7.044, -10.083], [0.045, 2.026, -8.771], [0.084, 6.298, -8.744], [4.147, 6.183, -8.588], [4.066, 2.082, -8.551], [-0.036, 0.012, -7.25], [0.077, 4.15, -7.298], [4.04, 8.279, -7.257], [4.256, 4.132, -7.213], [6.17, 0.006, -5.943], [6.332, 4.154, -5.911], [2.012, -0.005, -5.886], [2.132, 4.162, -5.924], [6.233, 6.233, -4.298], [6.233, 2.078, -4.298], [2.078, 6.233, -4.298], [2.078, 2.078, -4.298], [0.0, 6.233, -2.695], [0.0, 2.078, -2.695], [4.156, 6.233, -2.695], [4.156, 2.078, -2.695], [0.0, 0.0, -1.348], [0.0, 4.156, -1.348], [4.156, 8.311, -1.348], [4.156, 4.156, -1.348], [6.233, 0.0, 0.0], [6.233, 4.156, 0.0], [2.078, 0.0, 0.0], [2.078, 4.156, 0.0], [6.233, 6.233, 1.603], [6.233, 2.078, 1.603], [2.078, 6.233, 1.603], [2.078, 2.078, 1.603], [0.0, 6.233, 3.206], [0.0, 2.078, 3.206], [4.156, 6.233, 3.206], [4.156, 2.078, 3.206], [0.0, 0.0, 4.554], [0.0, 4.156, 4.554], [4.156, 8.311, 4.554], [4.156, 4.156, 4.554], [6.222, 0.007, 5.897], [6.235, 4.094, 5.903], [2.086, 0.014, 5.946], [2.079, 4.136, 5.934], [6.325, 6.207, 7.412], [2.049, 6.22, 7.514], [6.226, 2.041, 7.546], [2.092, 2.085, 7.575], [4.26, 6.119, 9.084], [-0.023, 6.48, 9.163], [8.277, 2.098, 9.187], [4.138, 2.078, 9.302], [5.073, -0.116, 10.233], [7.694, 4.276, 10.104], [5.06, 4.097, 10.622], [2.182, 6.358, 11.276], [7.275, 0.841, 11.115], [4.44, 7.817, 12.554], [0.713, 4.008, 12.188], [2.841, 1.943, 12.239], [5.903, 2.526, 12.641], [0.394, -0.021, 12.92], [6.733, 5.78, 12.799], [3.917, 4.642, 13.023], [-0.222, 2.478, 14.198], [5.973, 0.484, 14.437], [1.686, 4.765, 14.545], [3.713, 6.74, 14.745], [4.967, 3.51, 15.481], [0.711, 7.857, 15.802], [5.921, 6.721, 16.727], [1.798, 2.62, 16.715], [-0.324, 4.639, 16.697], [3.885, 0.508, 16.882], [6.993, 1.553, 17.819], [2.762, 5.715, 17.925], [5.905, 4.651, 18.949], [1.777, 0.536, 19.076], [-0.32, 6.778, 18.993], [3.859, 2.591, 19.046], [0.686, 3.681, 20.093], [4.945, 7.72, 20.225], [1.734, 6.749, 21.341], [5.922, 2.618, 21.301], [3.762, 4.666, 21.332], [-0.306, 0.598, 21.336], [2.842, 1.541, 22.46], [6.829, 5.834, 22.122]]}, "structure_relaxed_in_r2scan": {"lattice_angstrom": [[8.311, 0.0, 0.0], [0.0, 8.311, 0.0], [-0.053, 3.758, 39.158]], "species": ["Mg", "Mg", "Mg", "Mg", "As", "As", "As", "La", "La", "Mg", "As", "As", "La", "In", "Mg", "In", "In", "In", "As", "As", "As", "As", "Al", "Al", "Al", "Al", "As", "As", "As", "As", "In", "In", "In", "In", "As", "As", "As", "As", "Al", "Al", "Al", "Al", "As", "As", "As", "As", "In", "In", "In", "In", "As", "As", "As", "As", "Al", "Al", "Al", "Al", "As", "As", "As", "As", "In", "In", "In", "In", "As", "As", "As", "As", "Al", "Al", "Al", "La", "Al", "As", "As", "La", "As", "As", "La", "As", "Mg", "Mg", "Mg", "Mg", "La", "La", "Mg", "Mg", "Mg", "Mg", "La", "La", "Mg", "Mg", "Mg", "Mg", "La", "La", "Mg", "Mg", "Mg", "Mg", "La", "La"], "cartesian_positions_angstrom": [[3.934, 2.835, -15.421], [6.085, 5.012, -15.458], [7.84, 7.372, -15.39], [1.566, 1.133, -15.248], [1.792, 7.12, -14.151], [4.02, 4.929, -13.918], [7.299, 1.505, -13.966], [1.134, 4.241, -13.448], [4.717, 7.784, -13.298], [5.595, 3.251, -12.681], [2.916, 1.819, -12.705], [7.041, 5.844, -12.429], [0.532, 0.069, -11.807], [2.365, 5.954, -10.552], [7.68, 4.27, -10.363], [6.071, 1.732, -10.27], [2.264, 2.964, -10.284], [6.176, 7.057, -10.012], [0.076, 2.057, -8.724], [0.148, 6.285, -8.684], [4.148, 6.205, -8.573], [4.097, 2.099, -8.565], [-0.029, 0.016, -7.245], [0.068, 4.161, -7.263], [4.042, 8.304, -7.26], [4.259, 4.144, -7.223], [6.172, 0.01, -5.934], [6.32, 4.152, -5.887], [2.017, -0.002, -5.871], [2.139, 4.162, -5.909], [6.233, 6.233, -4.298], [6.233, 2.078, -4.298], [2.078, 6.233, -4.298], [2.078, 2.078, -4.298], [0.0, 6.233, -2.695], [0.0, 2.078, -2.695], [4.156, 6.233, -2.695], [4.156, 2.078, -2.695], [0.0, 0.0, -1.348], [0.0, 4.156, -1.348], [4.156, 8.311, -1.348], [4.156, 4.156, -1.348], [6.233, 0.0, 0.0], [6.233, 4.156, 0.0], [2.078, 0.0, 0.0], [2.078, 4.156, 0.0], [6.233, 6.233, 1.603], [6.233, 2.078, 1.603], [2.078, 6.233, 1.603], [2.078, 2.078, 1.603], [0.0, 6.233, 3.206], [0.0, 2.078, 3.206], [4.156, 6.233, 3.206], [4.156, 2.078, 3.206], [0.0, 0.0, 4.554], [0.0, 4.156, 4.554], [4.156, 8.311, 4.554], [4.156, 4.156, 4.554], [6.22, 0.016, 5.881], [6.236, 4.109, 5.89], [2.084, 0.026, 5.934], [2.08, 4.145, 5.916], [6.351, 6.222, 7.407], [2.058, 6.227, 7.508], [6.208, 2.054, 7.534], [2.071, 2.1, 7.578], [4.27, 6.12, 9.034], [-0.01, 6.491, 9.141], [8.256, 2.09, 9.152], [4.128, 2.082, 9.276], [5.104, -0.106, 10.173], [7.708, 4.28, 10.073], [5.073, 4.091, 10.585], [2.227, 6.362, 11.277], [7.252, 0.888, 11.142], [4.501, 7.815, 12.495], [0.731, 4.002, 12.134], [2.894, 1.955, 12.311], [5.904, 2.555, 12.668], [0.409, -0.03, 12.885], [6.737, 5.759, 12.817], [3.871, 4.696, 13.053], [-0.2, 2.466, 14.178], [5.972, 0.484, 14.434], [1.666, 4.769, 14.529], [3.697, 6.775, 14.723], [5.01, 3.479, 15.468], [0.684, 7.863, 15.794], [5.903, 6.7, 16.745], [1.822, 2.642, 16.715], [-0.33, 4.667, 16.724], [3.854, 0.513, 16.892], [6.994, 1.556, 17.786], [2.754, 5.732, 17.898], [5.901, 4.653, 19.016], [1.758, 0.537, 19.128], [-0.352, 6.775, 19.069], [3.844, 2.587, 19.081], [0.706, 3.656, 20.196], [4.848, 7.763, 20.323], [1.728, 6.737, 21.478], [5.917, 2.594, 21.375], [3.759, 4.645, 21.404], [-0.302, 0.568, 21.429], [2.863, 1.495, 22.617], [6.863, 5.782, 22.34]]}}, {"contact_face": "(110)", "contact_strains_percent": [0.2, -5.5], "area_angstrom2": 103.6, "formula": "Al24As55In24La20Mg31", "electron_barrier_eV": 0.15, "hole_barrier_eV": 1.21, "interface_energy_J_per_m2": -1.0, "rough_electron_barriers_at_the_semiconductors_upper_and_lower_faces_from_the_field_in_its_middle_eV": [-0.18, 0.47], "depth_of_the_deepest_atom_whose_bonding_differs_from_the_bulks_angstrom": 3.6, "k_mesh": [4, 2, 1], "largest_force_eV_per_angstrom": 0.034, "relaxation_settled": true, "thickest_mixed_layer_angstrom": 2.5, "contact_atoms": 51, "contact_atoms_over_3.6_angstrom_from_the_semiconductors": 17, "structure_from_the_learned_potential": {"lattice_angstrom": [[8.311, 0.0, 0.0], [0.0, 12.467, 0.0], [-0.892, -0.026, 38.082]], "species": ["La", "Mg", "Mg", "Mg", "La", "Mg", "La", "La", "Mg", "Mg", "Mg", "Mg", "As", "As", "As", "As", "As", "As", "Mg", "La", "La", "Mg", "La", "La", "In", "In", "As", "As", "As", "As", "As", "In", "As", "In", "In", "In", "Al", "Al", "Al", "Al", "Al", "Al", "As", "As", "As", "As", "As", "As", "In", "In", "In", "In", "In", "In", "As", "As", "As", "As", "As", "As", "Al", "Al", "Al", "Al", "Al", "Al", "As", "As", "As", "As", "As", "As", "In", "In", "In", "In", "In", "In", "As", "As", "As", "As", "As", "As", "Al", "Al", "Al", "Al", "Al", "Al", "As", "As", "As", "As", "As", "As", "In", "In", "In", "In", "In", "In", "As", "As", "As", "As", "As", "As", "Al", "Al", "Al", "Al", "Al", "Al", "As", "As", "As", "As", "As", "As", "La", "La", "Mg", "Mg", "La", "La", "Mg", "Mg", "Mg", "As", "La", "La", "La", "Mg", "Mg", "Mg", "Mg", "La", "Mg", "Mg", "Mg", "Mg", "Mg", "Mg", "La", "La", "Mg", "Mg", "La", "La", "Mg", "Mg", "Mg", "Mg"], "cartesian_positions_angstrom": [[1.703, 2.157, -15.86], [4.847, 6.783, -15.789], [4.753, 0.539, -15.868], [4.728, 3.61, -15.786], [7.785, 5.186, -15.498], [4.886, 9.888, -15.437], [7.941, 11.386, -15.228], [1.855, 8.372, -14.902], [6.929, 1.811, -14.178], [2.689, 11.766, -14.072], [2.928, 5.212, -13.761], [6.983, 8.368, -13.671], [4.371, 7.692, -13.365], [5.532, 12.059, -13.396], [5.801, 3.972, -13.38], [1.071, 1.245, -13.155], [0.397, 6.401, -13.007], [1.109, 10.126, -12.496], [0.223, 3.722, -12.555], [3.961, 1.988, -12.044], [4.068, 10.122, -11.525], [1.651, 7.628, -11.032], [6.098, 5.973, -11.112], [7.852, 12.445, -10.909], [2.388, 4.688, -10.914], [7.169, 9.139, -10.664], [-0.137, 3.553, -9.952], [4.582, 12.576, -9.685], [4.128, 7.882, -9.637], [4.527, 3.843, -9.52], [8.192, 6.879, -8.95], [1.911, 1.814, -9.031], [0.057, 10.554, -8.568], [6.387, 1.989, -8.566], [5.619, 10.706, -8.102], [2.618, 6.017, -8.311], [-0.048, 0.241, -7.296], [8.167, 4.636, -7.643], [8.338, 8.515, -7.207], [4.04, 0.806, -7.171], [4.122, 3.432, -7.115], [4.243, 8.575, -7.275], [6.165, -0.008, -5.891], [6.247, 4.184, -6.016], [6.266, 8.278, -5.874], [2.031, -0.005, -5.941], [1.924, 4.18, -6.079], [2.155, 8.34, -5.947], [6.233, 10.389, -4.298], [6.233, 2.078, -4.298], [6.233, 6.233, -4.298], [2.078, 10.389, -4.298], [2.078, 2.078, -4.298], [2.078, 6.233, -4.298], [0.0, 10.389, -2.695], [0.0, 2.078, -2.695], [0.0, 6.233, -2.695], [4.156, 10.389, -2.695], [4.156, 2.078, -2.695], [4.156, 6.233, -2.695], [0.0, 0.0, -1.348], [8.311, 4.156, -1.348], [8.311, 8.311, -1.348], [4.156, 0.0, -1.348], [4.156, 4.156, -1.348], [4.156, 8.311, -1.348], [6.233, 0.0, 0.0], [6.233, 4.156, 0.0], [6.233, 8.311, 0.0], [2.078, 0.0, 0.0], [2.078, 4.156, 0.0], [2.078, 8.311, 0.0], [6.233, 10.389, 1.603], [6.233, 2.078, 1.603], [6.233, 6.233, 1.603], [2.078, 10.389, 1.603], [2.078, 2.078, 1.603], [2.078, 6.233, 1.603], [0.0, 10.389, 3.206], [0.0, 2.078, 3.206], [0.0, 6.233, 3.206], [4.156, 10.389, 3.206], [4.156, 2.078, 3.206], [4.156, 6.233, 3.206], [0.0, 0.0, 4.554], [8.311, 4.156, 4.554], [8.311, 8.311, 4.554], [4.156, 0.0, 4.554], [4.156, 4.156, 4.554], [4.156, 8.311, 4.554], [6.234, -0.01, 5.928], [6.234, 4.155, 5.928], [6.226, 8.306, 5.925], [2.078, 0.018, 5.924], [2.078, 4.126, 5.923], [2.082, 8.306, 5.919], [2.053, 10.4, 7.473], [2.054, 6.212, 7.472], [6.294, 2.073, 7.496], [6.211, 10.378, 7.509], [6.211, 6.235, 7.508], [2.075, 2.074, 7.544], [8.304, 10.36, 9.098], [8.304, 6.227, 9.098], [4.213, 2.062, 9.12], [4.11, 10.396, 9.14], [4.111, 6.187, 9.14], [0.012, 2.062, 9.202], [3.987, 8.291, 10.402], [8.296, 8.292, 10.428], [4.211, 0.022, 10.464], [4.211, 4.098, 10.469], [0.026, 12.386, 10.473], [0.024, 4.202, 10.476], [6.177, 8.29, 11.827], [2.116, 12.464, 11.946], [2.114, 4.126, 11.951], [6.296, 12.37, 12.033], [6.297, 4.218, 12.042], [1.842, 8.295, 12.136], [4.142, 10.329, 12.83], [4.138, 6.256, 12.838], [8.071, 6.378, 12.908], [8.062, 10.206, 12.902], [-0.01, 2.056, 12.978], [4.215, 2.058, 13.166], [1.735, 4.731, 14.661], [1.734, 11.846, 14.654], [6.291, 8.289, 14.662], [6.399, 2.052, 15.363], [1.13, 8.294, 15.606], [6.983, 4.99, 15.911], [6.988, 11.585, 15.928], [4.026, 9.878, 16.21], [4.032, 6.71, 16.216], [3.949, 0.504, 16.3], [3.95, 3.602, 16.305], [0.896, 2.056, 16.718], [5.901, 2.033, 17.985], [6.183, 8.306, 17.686], [1.808, 11.289, 17.77], [1.814, 5.301, 17.766], [8.002, 0.351, 19.395], [8.098, 6.788, 19.36], [3.038, 8.344, 19.346], [2.768, 2.052, 19.331], [7.997, 3.751, 19.373], [8.104, 9.806, 19.375], [4.902, 11.248, 19.382], [4.915, 5.303, 19.373], [1.765, 5.292, 21.01], [1.781, 11.281, 21.021], [6.005, 2.021, 20.913], [6.169, 8.352, 21.138]]}, "structure_relaxed_in_r2scan": {"lattice_angstrom": [[8.311, 0.0, 0.0], [0.0, 12.467, 0.0], [-0.9, 0.013, 38.217]], "species": ["La", "Mg", "Mg", "Mg", "La", "Mg", "La", "La", "Mg", "Mg", "Mg", "Mg", "As", "As", "As", "As", "As", "As", "Mg", "La", "La", "Mg", "La", "La", "In", "In", "As", "As", "As", "As", "As", "In", "As", "In", "In", "In", "Al", "Al", "Al", "Al", "Al", "Al", "As", "As", "As", "As", "As", "As", "In", "In", "In", "In", "In", "In", "As", "As", "As", "As", "As", "As", "Al", "Al", "Al", "Al", "Al", "Al", "As", "As", "As", "As", "As", "As", "In", "In", "In", "In", "In", "In", "As", "As", "As", "As", "As", "As", "Al", "Al", "Al", "Al", "Al", "Al", "As", "As", "As", "As", "As", "As", "In", "In", "In", "In", "In", "In", "As", "As", "As", "As", "As", "As", "Al", "Al", "Al", "Al", "Al", "Al", "As", "As", "As", "As", "As", "As", "La", "La", "Mg", "Mg", "La", "La", "Mg", "Mg", "Mg", "As", "La", "La", "La", "Mg", "Mg", "Mg", "Mg", "La", "Mg", "Mg", "Mg", "Mg", "Mg", "Mg", "La", "La", "Mg", "Mg", "La", "La", "Mg", "Mg", "Mg", "Mg"], "cartesian_positions_angstrom": [[1.636, 2.125, -15.859], [4.855, 6.749, -15.821], [4.773, 0.494, -15.913], [4.733, 3.578, -15.8], [7.807, 5.159, -15.512], [4.903, 9.862, -15.464], [7.938, 11.386, -15.3], [1.881, 8.339, -14.957], [6.882, 1.805, -14.224], [2.681, 11.756, -14.116], [2.894, 5.178, -13.842], [7.022, 8.382, -13.705], [4.411, 7.725, -13.41], [5.486, 12.052, -13.434], [5.8, 3.989, -13.399], [1.014, 1.192, -13.17], [0.404, 6.4, -12.996], [1.074, 10.096, -12.538], [0.197, 3.674, -12.577], [3.962, 2.018, -12.054], [4.029, 10.118, -11.547], [1.547, 7.664, -10.971], [6.05, 5.971, -11.082], [7.847, 12.376, -10.917], [2.323, 4.766, -10.986], [7.104, 9.155, -10.681], [-0.126, 3.61, -9.939], [4.698, 12.611, -9.712], [4.092, 7.92, -9.627], [4.433, 3.815, -9.524], [8.09, 6.941, -8.927], [1.95, 1.792, -9.197], [0.112, 10.582, -8.559], [6.445, 2.037, -8.558], [5.65, 10.667, -8.201], [2.564, 6.043, -8.366], [0.017, 0.244, -7.29], [8.194, 4.685, -7.633], [8.334, 8.563, -7.187], [4.111, 0.768, -7.18], [4.092, 3.417, -7.129], [4.242, 8.627, -7.268], [6.217, 0.002, -5.88], [6.234, 4.184, -6.018], [6.26, 8.283, -5.852], [2.083, -0.009, -5.922], [1.931, 4.158, -6.012], [2.156, 8.34, -5.928], [6.233, 10.389, -4.298], [6.233, 2.078, -4.298], [6.233, 6.233, -4.298], [2.078, 10.389, -4.298], [2.078, 2.078, -4.298], [2.078, 6.233, -4.298], [0.0, 10.389, -2.695], [0.0, 2.078, -2.695], [0.0, 6.233, -2.695], [4.156, 10.389, -2.695], [4.156, 2.078, -2.695], [4.156, 6.233, -2.695], [0.0, 0.0, -1.348], [8.311, 4.156, -1.348], [8.311, 8.311, -1.348], [4.156, 0.0, -1.348], [4.156, 4.156, -1.348], [4.156, 8.311, -1.348], [6.233, 0.0, 0.0], [6.233, 4.156, 0.0], [6.233, 8.311, 0.0], [2.078, 0.0, 0.0], [2.078, 4.156, 0.0], [2.078, 8.311, 0.0], [6.233, 10.389, 1.603], [6.233, 2.078, 1.603], [6.233, 6.233, 1.603], [2.078, 10.389, 1.603], [2.078, 2.078, 1.603], [2.078, 6.233, 1.603], [0.0, 10.389, 3.206], [0.0, 2.078, 3.206], [0.0, 6.233, 3.206], [4.156, 10.389, 3.206], [4.156, 2.078, 3.206], [4.156, 6.233, 3.206], [0.0, 0.0, 4.554], [8.311, 4.156, 4.554], [8.311, 8.311, 4.554], [4.156, 0.0, 4.554], [4.156, 4.156, 4.554], [4.156, 8.311, 4.554], [6.236, -0.014, 5.912], [6.236, 4.161, 5.912], [6.228, 8.308, 5.915], [2.076, 0.013, 5.906], [2.076, 4.134, 5.906], [2.08, 8.307, 5.908], [2.05, 10.399, 7.481], [2.05, 6.214, 7.48], [6.311, 2.073, 7.488], [6.22, 10.378, 7.518], [6.22, 6.235, 7.516], [2.075, 2.073, 7.527], [8.306, 10.36, 9.099], [8.306, 6.241, 9.097], [4.215, 2.068, 9.059], [4.113, 10.406, 9.11], [4.114, 6.197, 9.108], [0.025, 2.067, 9.166], [3.996, 8.299, 10.381], [8.3, 8.299, 10.462], [4.213, 0.039, 10.428], [4.212, 4.096, 10.426], [0.031, 12.401, 10.466], [0.032, 4.199, 10.465], [6.176, 8.297, 11.828], [2.12, 12.464, 11.925], [2.12, 4.14, 11.921], [6.3, 12.401, 11.969], [6.3, 4.193, 11.967], [1.834, 8.299, 12.116], [4.143, 10.329, 12.829], [4.146, 6.266, 12.837], [8.036, 6.37, 13.004], [8.03, 10.214, 13.008], [0.001, 2.064, 13.072], [4.205, 2.067, 13.176], [1.793, 4.764, 14.685], [1.78, 11.82, 14.678], [6.221, 8.292, 14.684], [6.29, 2.066, 15.37], [1.14, 8.282, 15.56], [7.029, 4.982, 15.994], [7.023, 11.605, 15.993], [4.02, 9.902, 16.214], [4.029, 6.684, 16.232], [3.946, 0.511, 16.3], [3.952, 3.596, 16.312], [0.798, 2.062, 16.705], [5.925, 2.042, 18.023], [6.198, 8.315, 17.724], [1.82, 11.32, 17.819], [1.847, 5.268, 17.832], [8.005, 0.397, 19.467], [8.123, 6.78, 19.441], [3.059, 8.325, 19.365], [2.826, 2.05, 19.41], [8.006, 3.73, 19.44], [8.117, 9.836, 19.451], [4.9, 11.264, 19.42], [4.931, 5.294, 19.456], [1.788, 5.293, 21.061], [1.792, 11.313, 21.063], [5.982, 2.029, 20.961], [6.178, 8.353, 21.191]]}}], "notes_on_the_results": {"notes": ["in cells 1, 2, 3 and 4 the two interfaces together are rich in the semiconductor's anions, as the search could choose among a face's endings and add atoms; a real contact with fewer to draw on could have another barrier", "at electron barriers under 0.08 eV the Fermi level is inside r²SCAN's own conduction band, whose electrons may hold the barrier up", "in all of its cells the two crystals have mixed, so the interface isn't abrupt: the barrier there is that of the mixed layer found, and not of the contact's own crystal and face, and the interface energy includes the heat of that reaction, as far as this thin cell and short search let it go", "the search could add or remove atoms at the chemical potentials given, as if from a reservoir, and the interface energy includes what that gained; had the two crystals been their only source, with pure elements left over or the alloy's proportions shifted, the same cells would give −0.90 J/m², or less if those elements reacted in turn", "along (001) this ordered alloy is a stack of pure planes, and the search tried only three of each face's four endings, so which parent compound's layer meets the contact, and a surplus of up to a plane, may come from that limit or from only a slight preference"]}, "run_times": ["structure search with the learned potential PET-MAD, 5 runs (106 to 159 atoms): 380 to 572 s each on 16 vCPUs (AMD EPYC, Intel Xeon).", "r²SCAN relaxation in our DFT code, 4 runs (106 to 159 atoms): 197 to 462 s each on 16 vCPUs (AMD EPYC, Intel Xeon).", "r²SCAN single point in our DFT code (159 atoms): 927 s on 16 vCPUs (AMD EPYC).", "r²SCAN single point in our DFT code, 3 runs (106 to 154 atoms): 116 to 174 s each on 16 vCPUs (AMD EPYC)."]}